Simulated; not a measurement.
{"formula": "K2Mg(CO3)2", "space_group": "R-3m", "property": "a first look at the mean thermal expansion and, from orthorhombic up, each axis's", "method": {"name": "quasi-harmonic phonons in a learned potential, starting from the crystal as relaxed in r²SCAN", "program": "the learned potential PET-OMat", "settings": {"potential": "PET-OMat"}, "run_in": "PET-OMat", "by_quantity": ["bulk modulus: PET-OMat, Reuss's bound at 300 K, on a structure that the potential relaxed and DFT didn't", "Grüneisen parameter: PET-OMat, quasi-harmonic to first order, on a structure that the potential relaxed and DFT didn't, at 300 K", "heat capacity: PET-OMat, quasi-harmonic to first order, at constant pressure, on a structure that the potential relaxed and DFT didn't, at 300 K", "linear thermal expansion: PET-OMat, quasi-harmonic to first order, on a structure that the potential relaxed and DFT didn't, at 300 K; a mean over directions"], "in_general": "The potential, not DFT, relaxes the crystal, whose phonons are calculated with it pulled and pushed. Grüneisen's relation gives the expansion, at the volume of 0 K. A potential's phonons can change erratically with strain. Which axis expands most is often wrong. The potential gives the forces and stresses. Our own scripts relax the crystal and take its compliance and force constants by finite differences, phonopy interpolates those, and the scripts sum over the modes.", "caveats": ["This first-order formula was chosen here over the full quasi-harmonic one because it matched measured expansions better, and this crystal may have been among those compared."]}, "caution": "Some of these results are doubtful; see the notes after them.", "structure": {"cell": {"a": 5.154, "c": 17.184}, "sites": [["K", "6c", 0, 0, 0.2103], ["Mg", "3a", 0, 0, 0], ["C", "6c", 0, 0, 0.404], ["O", "18h", 0.1443, 0.8557, 0.5947]], "relaxed_in": "r²SCAN", "starting_structure": "a calculated one from the Materials Project"}, "values": {"mean_linear_thermal_expansion_at_300_K_by_a_learned_potential_in_10⁻⁶/K": 24.2, "mean_linear_thermal_expansion_from_300_to_1000_K_by_a_learned_potential_in_10⁻⁶/K": null, "mean_Grüneisen_parameter_at_300_K_by_a_learned_potential": 1.25, "thermal_pressure_coefficient_at_300_K_by_a_learned_potential_in_MPa/K": 2.74, "Reuss_bulk_modulus_at_300_K_by_a_learned_potential_in_GPa": "30.7 (and 42.4 at 0 K without vibrations)", "heat_capacity_at_constant_pressure_at_300_K_by_a_learned_potential_in_J/(K·mol_of_atoms)": 17.5, "thermal_expansion_along_a_at_300_K_by_a_learned_potential_in_10⁻⁶/K": 8.6, "thermal_expansion_along_b_at_300_K_by_a_learned_potential_in_10⁻⁶/K": 8.6, "thermal_expansion_along_c_at_300_K_by_a_learned_potential_in_10⁻⁶/K": 55.2}, "notes_on_the_results": {"notes": ["Thermal expansion, quasi-harmonic to first order, in the learned potential PET-OMat, which learned PBE. The potential itself relaxed the crystal, to 12.73 Å³ per atom, and every value here is for that structure, which DFT didn't relax. The phonons are on a dense mesh, with the crystal pulled and pushed a little. The axes are those of its cell in R-3m, with a = 5.21 and c = 17.86 Å. The values along them are very unsure: the length of our pulls alone can part two equivalent directions by 10 × 10⁻⁶/K, as it did when hcp Zr was treated as orthorhombic. It leaves out electrons, spins, defects, melting and other changes of phase, and any anharmonicity beyond the modes' shift with strain.", "At 300 K the mean linear coefficient is 24.2 × 10⁻⁶/K: 8.6 across c and 55.2 along c. The mean coefficient is 16.5 at 100 K and 22.3 at 200 K. By 400 K its length along an axis has changed by over 1.7%, beyond which this first-order theory isn't trusted. At face value, and if the crystal stays solid, it gives an average of 25.8 from 300 to 1000 K, which isn't counted as a result. The modes and the stiffness are kept as at 0 K, so a real crystal's coefficient usually rises further when hot.", "At 300 K the coefficient is the mean Grüneisen parameter, 1.25, times the heat capacity, 2.20 J/(K cm³), over three times the bulk modulus, 37.7 GPa by Reuss's bound, all at the volume that zero-point motion gives at 0 K. The first two multiply to the thermal pressure coefficient, by which the pressure rises at fixed volume: 2.74 MPa/K.", "The lowest third of the modes, at 126 cm⁻¹ on average and with 46% of their kinetic energy on O, have a Grüneisen parameter of 1.74, and add 15.9 × 10⁻⁶/K to the mean coefficient. For the middle third (283 cm⁻¹, 61% on O) those are 0.98 and 7.9, and for the highest (1035 cm⁻¹, 57% on O) 0.15 and 0.3.", "If the cell were held, the thermal pressure would grow by 2.68 across c and 2.75 along c, in MPa/K. The compliances that turn that into strain, at the volume of 0 K, are S₁₁ + S₁₂ = 5.83, S₁₃ = −2.54 and S₃₃ = 25.0 per TPa.", "Zero-point motion changes the static crystal's volume by +1.24%, and warming to 300 K by a further +1.55%. That takes the bulk modulus from the static crystal's 42.4 GPa to 30.7. The heat capacity at 300 K is 17.0 J/(K·mol of atoms) at constant volume, and 17.5 at constant pressure."], "on_the_method": {"caveats": ["The phonons are on a dense mesh, with the crystal pulled and pushed a little. The axes are those of its cell in R-3m, with a = 5.21 and c = 17.86 Å. The values along them are very unsure: the length of our pulls alone can part two equivalent directions by 10 × 10⁻⁶/K, as it did when hcp Zr was treated as orthorhombic. It leaves out electrons, spins, defects, melting and other changes of phase, and any anharmonicity beyond the modes' shift with strain."]}}, "run_times": {"this_calculation": ["The learned potential PET-OMat, relaxation (11 atoms): 17 s on 4 vCPUs (AMD EPYC).", "The learned potential PET-OMat, relaxation, and quasi-harmonic phonons in supercells (11-atom unit cell): 91 s on 4 vCPUs (AMD EPYC).", "Together these used 7.2 vCPU-minutes."]}}